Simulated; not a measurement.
{"formula": "Mg6In5Sn", "space_group": "Immm", "property": "surface energy and work function", "of": {"face": "(0 1 1)", "terminations": ["Mg, with Sn at 0.61 Å beneath it as cut", "In, with Mg at 0.58 Å, In at 1.21 Å, Mg at 1.81 Å, In at 2.43 Å, Mg at 3.05 Å, In at 3.64 Å, Mg at 4.28 Å and In at 4.86 Å beneath it as cut"]}, "method": {"name": "r²SCAN on a slab", "program": "dft", "known_error": "In our r²SCAN tests, work functions were 0.2 eV too low on average and up to 0.7 (37 faces of 16 crystals), and five elements' mean surface energies within 21% of measurement; compounds' are untested."}, "notes": ["The surface stress is rough: in our test on one face of a metal, it went from 0.8 to 1.9 N/m with the mesh and the thickness.", "The cut breaks 24.2 Mg–In (3.13 to 3.19 Å), 8.1 Mg–Sn (3.15 to 3.16 Å), 5.4 In–Sn (3.27 Å) and 5.4 Mg–Mg (3.23 Å) bonds per nm², for the two new faces together.", "The slab's two sides differ, so its energy and stress are their means, and any pair of numbers is in the order of the terminations.", "The slab is bare and stoichiometric. A learned potential (PET-OMat) chose its cut and starting positions, from which r²SCAN relaxed it, with its middle held. A reconstruction may have been missed, and no other thickness was tried.", "The values leave out spin–orbit coupling."], "values": {"mean_surface_energy_J_per_m2": 0.7, "work_function_eV": [3.72, 3.95], "mean_tensile_surface_stress_averaged_over_directions_N_per_m": 0.7, "outer_atoms_move_out_from_slab_middle_A": [{"Mg": -0.28}, {"In": -0.12}]}, "structure": {"cell": {"a": 4.574, "b": 8.734, "c": 13.709}, "sites": [["Mg", "4g", 0, 0.2511, 0], ["Mg", "8l", 0, 0.2492, 0.3336], ["In", "2b", 0, 0.5, 0.5], ["In", "4i", 0, 0, 0.165], ["In", "4j", 0.5, 0, 0.3296], ["Sn", "2c", 0.5, 0.5, 0]], "relaxed_in": "r²SCAN", "starting_structure": "a calculated one from the Alexandria database", "slab": {"atoms": 24, "thickness_A": 14.7, "surface_cell": {"a": 4.57, "b": 8.44, "gamma": 74.3}}}, "ground_state": {"method": "r²SCAN", "program": "dft", "energy_above_hull_meV_per_atom": 31, "magnetic_order": "none"}, "notes_on_the_results": {"notes": ["Another cut of this face gives 0.67 J/m², as the mean of its two sides.", "Another cut of this face gives 0.67 J/m²."]}, "run_times": {"this_property": ["The learned potential PET-OMat, first guess at the structure, which DFT may not use (12 atoms): 11 s on 4 vCPUs (AMD EPYC).", "The learned potential PET-OMat, screening and relaxations of candidate slabs, 3 runs (at most 112 atoms): from 29 s (1 face) to 4.0 min (15 faces) on 16 vCPUs (AMD EPYC), summing to 5.3 min.", "r²SCAN relaxation in a fixed cell, 5 runs (cell with vacuum): from 48 s (60 atoms, 15 k-points, 5 steps) to 3.1 min (60 atoms, 15 k-points, 4 steps) on 16 vCPUs, summing to 8.5 min.", "r²SCAN single point, 10 runs: from 46 s (60 atoms, 28 k-points, cell with vacuum) to 3.4 min (60 atoms, 35 k-points, cell with vacuum) on 16 vCPUs, summing to 16 min.", "Together these used 8.0 vCPU-hours.", "These runs were for 5 cuts of its faces together."]}}